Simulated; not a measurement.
{"material": "Ag(111) on CdF₂(111) (fluorite structure)", "family": "metal films on oxides and halides", "design": {"metal": "Ag(111)", "substrate": "CdF2(111)"}, "interface": "Ag(111) on CdF₂(111) (fluorite structure)", "metal_structure": "fcc", "model": "A clean film on a clean face, at 0 K. It is strained to a common cell with at least six of its atoms to a layer, and never to a smaller one or a multiple of that, even where the two lattices match, so it usually meets the face at many different sites. The work of adhesion is the work to part them, or twice the metal's surface energy if that is less. The contact angle follows from it by the Young–Dupré equation.", "method": "r²SCAN+rVV10 with PAW at 450 eV, in the DFT code. The learned potential PET-MAD searched for the face's reconstruction and the film's placing, and DFT relaxed the lowest that it found, with the ceramic's lower half held and the film's outer layers rigid. There is no dipole correction. Each material's crystal and surface energy, and an insulator's band edges, were calculated once beforehand, and aren't among this design's timed runs.", "check_against_measurements": {"summary": "The work of adhesion was compared with published wetting, mostly read at second hand (Harding 1970, Ogino 1973, Li 1992, Gladkikh 2015, and others). Nearly all is of liquid drops, whose works were divided by 0.78, the median ratio of the liquids' measured tensions to the calculated surface energies. On 46 pairs, changes were 0.73 J/m² off, against 0.84 for predicting none, but changes of substrate alone were no better than predicting none, and Fe, Co and Ni on silica came out about 1 J/m² too low. So the least change is supported only for a change of metal. A single contact angle, fitted to all pairs, does better, at 0.60. Pairs that reacted in the laboratory were left out, though some are allowed here, such as Ti on MgO. The angle was not scored, and the height and the barrier are unchecked. Three pairs that were found later, on Y₂O₃ and BaTiO₃, were missed by 0.4 to 0.6 J/m², and leave those figures nearly as they are. Only 16 of the listed crystals were compared, so the rest are unchecked, as are films of Sb, Bi and compounds.", "properties": {"work of adhesion": {"bar": "missed, with an error in a change of 0.73 J/m² where at most 0.45 was allowed, and 73% of signs right where 80% were needed", "least_change_taken_as_resolved": "0.8 J/m²"}}, "failed": {"a work of adhesion's change between two substrates": "an error in a change of 0.68 J/m², against a bar of 0.45 and 0.60 for predicting no change"}}, "warnings": ["A barrier below about 1 eV may be no barrier at all, since r²SCAN's Fermi level stops near its own conduction edge, which lies up to 0.8 eV below HSE06's."], "work_of_adhesion_J_per_m2": 0.72, "work_to_part_J_per_m2": 0.72, "work_to_part_before_sides_relax_J_per_m2": 0.72, "work_to_part_by_PET_MAD_J_per_m2": 0.52, "given_back_as_sides_relax_J_per_m2": {"film": 0.0, "ceramic": 0.0}, "contact_angle_degrees": 115, "metal_surface_energy_J_per_m2": 1.24, "ceramic_surface_energy_mean_of_both_faces_J_per_m2": 0.61, "first_layer_above_highest_ceramic_atom_angstrom": 2.34, "first_layer_to_nearest_ceramic_atom": {"Ag–F": {"least_angstrom": 2.51, "mean_angstrom": 2.77, "film_atoms": 7, "film_atoms_near_the_least": 4, "near_means_within_angstrom": 0.35}, "Ag–Cd": {"least_angstrom": 3.25, "mean_angstrom": 3.48, "film_atoms": 7, "film_atoms_near_the_least": 6, "near_means_within_angstrom": 0.35}}, "in_the_top_angstrom_of_a_cell_of_the_bare_face": "1 F and 1 Cd", "area_angstrom2": 49.8, "film_principal_strains": [-0.005, -0.005], "angle_as_laid_between_film_shortest_in_plane_bond_and_face_shortest_repeat_degrees": 19.1, "k_mesh": [4, 4, 1], "electron_barrier_with_HSE06_edges_eV": 0.57, "ceramic_HSE06_gap_on_its_mesh_eV": 5.28, "barrier_range_over_the_middle_atoms_eV": 0.08, "barrier_definition": "The bulk's HSE06 conduction edge, lined up on the electrostatic potential at the slab's middle atoms, less the slab's r²SCAN+rVV10 Fermi level. The range is the span of those atoms' line-ups. That span is between single sites of a thin, relaxed slab, and isn't the mean's error. In 173 test designs the innermost atoms alone moved the mean by at most about 0.25 eV.", "bulk_HSE06_and_r2SCAN_edges_seconds_on_16_CPUs": 9, "crystals": ["CdF₂ is indexed in Fm-3m, with a = 5.364 Å, as DFT relaxed it. It started from the Crystallography Open Database's entry 9009006, which PET-MAD relaxed first."], "structure_relaxed_by_PET_MAD": {"cell_angstrom": [[3.793, 6.57, 0.0], [-7.586, 0.0, 0.0], [0.0, 0.0, 28.457]], "elements": ["F", "F", "F", "F", "Cd", "Cd", "Cd", "Cd", "F", "F", "F", "F", "F", "F", "F", "F", "Cd", "Cd", "Cd", "Cd", "F", "F", "F", "F", "F", "F", "F", "F", "Cd", "Cd", "Cd", "Cd", "F", "F", "F", "F", "Ag", "Ag", "Ag", "Ag", "Ag", "Ag", "Ag", "Ag", "Ag", "Ag", "Ag", "Ag", "Ag", "Ag", "Ag", "Ag", "Ag", "Ag", "Ag", "Ag", "Ag", "Ag", "Ag", "Ag", "Ag", "Ag", "Ag", "Ag"], "positions_angstrom": [[-0.002, 2.188, 5.5], [1.894, 5.473, 5.5], [-3.796, 2.188, 5.5], [-1.899, 5.473, 5.5], [-1.899, 1.092, 6.283], [-0.002, 4.377, 6.283], [-5.692, 1.092, 6.283], [-3.796, 4.377, 6.283], [-0.002, 6.568, 7.06], [-1.899, 3.282, 7.06], [3.791, 6.568, 7.06], [1.894, 3.282, 7.06], [-1.897, 1.094, 8.609], [-0.001, 4.379, 8.609], [-5.691, 1.094, 8.609], [-3.794, 4.379, 8.609], [-3.793, 0.0, 9.387], [-1.897, 3.285, 9.387], [0.0, 0.0, 9.387], [1.897, 3.285, 9.387], [-0.005, 2.194, 10.233], [1.896, 5.475, 10.232], [-3.787, 2.192, 10.233], [-1.898, 5.468, 10.234], [-0.014, 6.572, 11.804], [-1.897, 3.284, 11.83], [3.801, 6.58, 11.805], [1.902, 3.272, 11.804], [0.002, 2.19, 12.511], [1.896, 5.476, 12.496], [-3.797, 2.188, 12.512], [-1.899, 5.479, 12.512], [-1.911, 1.075, 13.414], [0.022, 4.38, 13.411], [-5.692, 1.095, 13.463], [-3.806, 4.4, 13.417], [-1.919, 3.316, 15.844], [-2.456, 0.507, 15.813], [0.782, 4.253, 15.813], [-4.633, 2.376, 15.845], [-1.375, 6.135, 15.846], [-7.335, 1.434, 15.847], [-4.082, 5.184, 15.811], [-0.835, 4.57, 18.22], [-1.376, 1.75, 18.22], [1.874, 5.506, 18.185], [-3.547, 3.628, 18.22], [-4.08, 0.812, 18.218], [-6.257, 2.696, 18.218], [-3.008, 6.439, 18.219], [0.246, 5.819, 20.605], [-0.296, 3.003, 20.605], [-0.837, 0.188, 20.605], [-2.463, 4.88, 20.605], [-3.005, 2.065, 20.605], [-5.172, 3.942, 20.605], [-5.714, 1.126, 20.605], [-1.921, 3.316, 22.958], [-2.463, 0.5, 22.958], [0.788, 4.255, 22.958], [-4.63, 2.378, 22.958], [-1.379, 6.132, 22.958], [-7.34, 1.439, 22.958], [-4.089, 5.193, 22.958]]}, "structure_relaxed_by_DFT": {"cell_angstrom": [[3.793, 6.57, 0.0], [-7.586, 0.0, 0.0], [0.0, 0.0, 28.457]], "elements": ["F", "F", "F", "F", "Cd", "Cd", "Cd", "Cd", "F", "F", "F", "F", "F", "F", "F", "F", "Cd", "Cd", "Cd", "Cd", "F", "F", "F", "F", "F", "F", "F", "F", "Cd", "Cd", "Cd", "Cd", "F", "F", "F", "F", "Ag", "Ag", "Ag", "Ag", "Ag", "Ag", "Ag", "Ag", "Ag", "Ag", "Ag", "Ag", "Ag", "Ag", "Ag", "Ag", "Ag", "Ag", "Ag", "Ag", "Ag", "Ag", "Ag", "Ag", "Ag", "Ag", "Ag", "Ag"], "positions_angstrom": [[-0.002, 2.188, 5.5], [1.894, 5.473, 5.5], [-3.796, 2.188, 5.5], [-1.899, 5.473, 5.5], [-1.899, 1.092, 6.283], [-0.002, 4.377, 6.283], [-5.692, 1.092, 6.283], [-3.796, 4.377, 6.283], [-0.002, 6.568, 7.06], [-1.899, 3.282, 7.06], [3.791, 6.568, 7.06], [1.894, 3.282, 7.06], [-1.897, 1.094, 8.609], [-0.001, 4.379, 8.609], [-5.691, 1.094, 8.609], [-3.794, 4.379, 8.609], [-3.793, 0.0, 9.387], [-1.897, 3.285, 9.387], [0.0, 0.0, 9.387], [1.897, 3.285, 9.387], [-0.004, 2.192, 10.174], [1.896, 5.474, 10.164], [-3.79, 2.191, 10.174], [-1.898, 5.47, 10.174], [-0.009, 6.572, 11.713], [-1.898, 3.284, 11.733], [3.799, 6.574, 11.712], [1.897, 3.275, 11.713], [-0.001, 2.186, 12.52], [1.896, 5.473, 12.484], [-3.796, 2.19, 12.52], [-1.895, 5.475, 12.52], [-1.902, 1.073, 13.293], [0.021, 4.384, 13.293], [-5.69, 1.094, 13.331], [-3.808, 4.396, 13.294], [-1.908, 3.299, 15.663], [-2.454, 0.482, 15.673], [0.805, 4.232, 15.674], [-4.612, 2.358, 15.67], [-1.368, 6.111, 15.671], [-7.327, 1.425, 15.671], [-4.073, 5.18, 15.674], [-0.836, 4.562, 18.023], [-1.371, 1.746, 18.024], [1.877, 5.498, 18.012], [-3.542, 3.617, 18.024], [-4.081, 0.805, 18.024], [-6.252, 2.685, 18.024], [-3.001, 6.435, 18.024], [0.24, 5.83, 20.374], [-0.302, 3.015, 20.374], [-0.844, 0.199, 20.374], [-2.47, 4.892, 20.374], [-3.012, 2.076, 20.374], [-5.179, 3.953, 20.374], [-5.721, 1.138, 20.374], [-1.928, 3.328, 22.726], [-2.47, 0.512, 22.726], [0.782, 4.266, 22.726], [-4.637, 2.389, 22.726], [-1.386, 6.143, 22.726], [-7.347, 1.45, 22.726], [-4.095, 5.205, 22.726]]}, "run_times": ["search of a film's placings with PET-MAD (64 atoms): 54 s on 16 vCPUs (AMD EPYC).", "r²SCAN+rVV10 relaxation of a slab, 5 runs (28 to 64 atoms): 51 to 232 s each on 16 vCPUs (AMD EPYC, Intel Xeon).", "r²SCAN+rVV10 levels of a slab (64 atoms): 42 s on 16 vCPUs (AMD EPYC)."]}